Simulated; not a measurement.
{"formula": "SrTaAsO6", "space_group": "P312", "property": "Seebeck coefficient against doping and temperature", "of": {"carriers": "electrons"}, "method": {"name": "Boltzmann equation at a constant relaxation time, on HSE06's bands with spin–orbit coupling, as our own script fitted them to its levels and r²SCAN's", "program": "The DFT code and BoltzTraP2 26.3.1", "known_error": "In our only tests with gaps over 1 eV in r²SCAN, on three oxides and TiCoSb, whose gaps reach 2.2 eV, it fell short of all 14 measured coefficients, typically by a third."}, "notes": ["BoltzTraP2 interpolated the bands from 93 k-points that symmetry leaves distinct, and misses further points near the edges by about 2 meV.", "Each mass is that of one parabolic band with as many electrons and the same conductivity or Seebeck coefficient.", "The values without an axis are for grains of all orientations side by side.", "While one sign of carrier conducts, the coefficient depends on how the relaxation time changes with energy, and not on its length. The second set of values has scattering in proportion to the density of states, which in doped crystals missed measurements by more, nearly always falling short, and sometimes had the wrong sign.", "The highest power factor is sought among the dopings of 10¹⁷ to 10²¹ per cm³ that give the coefficient the carriers' own sign, and leave the Fermi level within 0.5 eV of the gap.", "Doping only moves the Fermi level in the static crystal's bands, which is crude at 10²¹ per cm³. Phonon drag and polarons are left out, and whether the crystal can be so doped or so heated isn't calculated.", "The remaining notes are on the crystal's structure and ground state.", "In a wide-gap oxide of Ti, V, Nb, Ta, Mo or W, the gap in r²SCAN is typically 0 to 15% below the measured edge of absorption, by our tests."], "structure": {"cell": {"a": 5.128, "c": 5.345}, "sites": [["Sr", "1a", 0, 0, 0], ["Ta", "1d", "1/3", "2/3", 0.5], ["As", "1f", "2/3", "1/3", 0.5], ["O", "6l", 0.3939, 0.0208, 0.3023]], "relaxed_in": "r²SCAN", "starting_structure": "a calculated one from the Alexandria database"}, "values": {"net_doping_per_cm3": [1e+18, 1e+19, 1e+20, 1e+21], "seebeck_coefficient_microvolt_per_K": {"300 K": [-451, -258, -97, -28], "600 K": [-546, -349, -167, -53], "900 K": [-604, -406, -218, -75]}, "seebeck_coefficient_with_scattering_by_density_of_states_microvolt_per_K": {"300 K": [-398, -208, -60, -11], "600 K": [-487, -291, -113, -19], "900 K": [-540, -342, -155, -30]}, "seebeck_coefficient_by_axis_microvolt_per_K": {"a": {"300 K": [-452, -258, -98, -30], "600 K": [-548, -351, -170, -56], "900 K": [-607, -410, -221, -78]}, "c": {"300 K": [-446, -252, -90, 2], "600 K": [-532, -335, -150, -7], "900 K": [-578, -380, -187, -21]}}, "conductivity_over_relaxation_time_1e18_per_ohm_m_s": {"300 K": [0.043, 0.43, 4.0, 29], "600 K": [0.04, 0.4, 3.8, 28], "900 K": [0.037, 0.36, 3.5, 27]}, "conductivity_over_relaxation_time_by_axis_1e18_per_ohm_m_s": {"a": {"300 K": [0.056, 0.55, 5.3, 40], "600 K": [0.052, 0.52, 5.0, 39], "900 K": [0.049, 0.49, 4.7, 37]}, "c": {"300 K": [0.017, 0.17, 1.5, 5.8], "600 K": [0.015, 0.15, 1.3, 5.5], "900 K": [0.012, 0.12, 1.1, 5.1]}}, "fermi_level_above_the_conduction_band_bottom_eV": {"300 K": [-0.07, -0.01, 0.1, 0.39], "600 K": [-0.2, -0.08, 0.07, 0.38], "900 K": [-0.35, -0.17, 0.03, 0.36]}, "conductivity_mass_in_electron_masses": {"300 K": [0.66, 0.66, 0.7, 0.99], "600 K": [0.71, 0.71, 0.74, 1.0], "900 K": [0.77, 0.77, 0.8, 1.1]}, "seebeck_mass_in_electron_masses": {"300 K": [0.72, 0.72, 0.74, 0.93], "600 K": [0.75, 0.75, 0.77, 0.89], "900 K": [0.78, 0.79, 0.8, 0.86]}, "highest_power_factor_over_relaxation_time_1e10_W_per_m_K2_s": {"300 K": 3.9, "600 K": 11, "900 K": 19}, "doping_at_that_power_factor_per_cm3": {"300 K": 6e+19, "600 K": 2e+20, "900 K": 3e+20}, "seebeck_coefficient_at_that_power_factor_microvolt_per_K": {"300 K": -130, "600 K": -130, "900 K": -140}, "gap_of_these_bands_eV": 4.36}, "ground_state": {"method": "r²SCAN", "program": "dft", "energy_above_hull_meV_per_atom": 71, "magnetic_order": "none"}, "notes_on_the_results": {"notes": ["The bands are r²SCAN's, corrected by a fit to HSE06's own levels at 44 k-points. Near the edges the fit misses a point that is left out of it by about 4 meV, on average.", "The bands have a gap of 4.36 eV, against a gap of 3.23 eV in r²SCAN with spin–orbit coupling.", "Within 0.3 eV of their bottom, the conduction bands have minima at Γ (one valley)."]}, "run_times": {"this_property": ["r²SCAN+SOC single point with band energies, 2 runs (9 atoms, 81 k-points): 20 s (bands at 55 k-points) and 27 s (bands at 72 k-points) on 16 vCPUs (Intel Xeon).", "r²SCAN+SOC single point with band energies, 3 runs (9 atoms, 81 k-points): from 19 s (bands at 4 k-points) to 25 s (bands at 13 k-points) on 4 vCPUs (Intel Xeon), summing to 65 s.", "Gaussian-process model of a hybrid's correction to the bands, 3 runs: 1 to 2 s each on 4 vCPUs (AMD EPYC), summing to 5 s.", "HSE06+SOC single point with band energies, 2 runs (9 atoms, 4×4×4 k-mesh, light settings): 2.6 min (bands at 13 k-points) and 2.9 min (bands at 18 k-points) on 16 vCPUs (Intel Xeon).", "BoltzTraP2, band interpolation and Boltzmann transport (9 atoms, 18 bands, 93 irreducible k-points): 10 s on 4 vCPUs (AMD EPYC).", "BoltzTraP2, band interpolation and search for valleys (9 atoms, 18 bands, 93 irreducible k-points): 3 s on 4 vCPUs (AMD EPYC).", "Together these used 1.8 vCPU-hours."]}}